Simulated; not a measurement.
{"formula": "CsReCl6", "space_group": "C2/c", "property": "relaxed structure and formation energy", "method": {"name": "r²SCAN+rVV10", "program": "dft"}, "notes": ["A learned potential took the relaxation's first steps, and DFT finished it. No distortion of lower symmetry was looked for, except any that an order of spins or orbitals brings, so the crystal may be unstable against one.", "The values with spin–orbit coupling rest on a further run, with no atom moved and the spins started along c. All the others leave it out.", "The hull is built from a list of measured and predicted phases of these elements, in the same method. Most of those were relaxed by a learned potential and then loosely by DFT, which in a few left the potential's cell as it was.", "In our tests the cohesive energies of 22 transition metals missed by 0.4 eV per atom on average, and a compound carries its elements' errors in proportion.", "The states at the Fermi level are averaged over about 0.1 eV.", "A label such as Cl1 counts that element's sites, in the structure's order.", "The formation energy is relative to bcc Cs, hcp Re and Cl₂ molecules.", "Our list of phases has no other structure of this formula, so none was compared.", "Without a U, r²SCAN+rVV10 can turn an insulating oxide or halide with moments into a metal.", "The magnetic orders were compared without spin–orbit coupling, which is strong on Re, and can change which is lowest.", "r²SCAN+rVV10 can give a metal moments that are too large, or that the real one lacks, and can choose the wrong order."], "caution": "Some of these results are doubtful; see the notes after them.", "values": {"formation_energy_eV_per_atom": -1.319, "energy_above_hull_meV_per_atom": 1, "cohesive_energy_eV_per_atom": 3.4, "band_gap_eV": 0.0, "states_at_fermi_level_per_eV_per_atom": 0.63, "unenhanced_sommerfeld_coefficient_mJ_per_K2_per_mol_of_atoms": 1.47, "density_g_per_cm3": 4.09, "volume_Å3_per_atom": 26.98, "magnetic_order": "ferromagnetic", "kind_of_order_is_decided_in_this_method": true, "net_moment_μB_per_formula_unit": 2.0, "formation_energy_with_spin_orbit_eV_per_atom": -1.317, "band_gap_with_spin_orbit_eV": 0.0, "states_at_fermi_level_with_spin_orbit_per_eV_per_atom": 0.42, "dimensions_of_bonding": 3, "is_polar": false, "nearest_neighbours_Å": {"Re–Cl": 2.32, "Cs–Cl": 3.51}, "neighbours": {"Cs": "12 Cl at 3.51 to 3.62 Å [CsCl₁₂ anticuboctahedron]", "Re": "6 Cl at 2.32 Å [ReCl₆ octahedron]", "Cl1": "1 Re at 2.32 Å and 2 Cs at 3.58 and 3.60 Å", "Cl2": "1 Re at 2.32 Å and 2 Cs at 3.57 and 3.62 Å", "Cl3": "1 Re at 2.32 Å and 2 Cs at 3.51 and 3.54 Å"}, "lowest_mixture_of_other_formulas": [{"formula": "Cs2ReCl6", "space_group": "Fm-3m", "share_of_atoms": 0.562, "formation_energy_eV_per_atom": -1.718, "structure_is_from": "the Materials Project"}, {"formula": "ReCl6", "space_group": "R-3", "share_of_atoms": 0.438, "formation_energy_eV_per_atom": -0.808, "structure_is_from": "the Materials Project"}], "energy_above_that_mixture_meV_per_atom": 1}, "structure": {"cell": {"a": 11.824, "b": 6.148, "c": 12.128, "beta": 101.68}, "sites": [["Cs", "4e", 0, 0.1089, 0.25], ["Re", "4c", 0.25, 0.25, 0], ["Cl", "8f", 0.0781, 0.3893, 0.8983], ["Cl", "8f", 0.1536, 0.0596, 0.5393], ["Cl", "8f", 0.2139, 0.4185, 0.1609]], "relaxed_in": "r²SCAN+rVV10", "before_relaxation": {"source": "a calculated one from the Open Quantum Materials Database", "space_group": "C2/c", "cell": {"a": 12.178, "b": 6.428, "c": 12.445, "beta": 102.37}, "sites": [["Cs", "4e", 0, 0.1167, 0.25], ["Re", "4c", 0.25, 0.25, 0], ["Cl", "8f", 0.0813, 0.38, 0.8974], ["Cl", "8f", 0.1566, 0.0463, 0.5397], ["Cl", "8f", 0.2147, 0.4138, 0.1563]]}}, "notes_on_the_results": {"notes": ["The relaxed crystal is itself among the listed phases, one from OQMD.", "Spin–orbit coupling's change in the states at the Fermi level is so large that it may come from a sharp peak in the density of states, and is then unreliable."], "on_the_method": {"known_error": "On compounds with a large volume per atom in our tests, it missed measured formation enthalpies by 0.06 eV per atom and volumes by 1.7% on average. Its competing phases and elements may have used any of our builds. Put on one zero, their energies agreed within 0.13 meV per atom in nine of ten, but about one magnetic run in fifty ended in another state."}}, "run_times": {"relaxation_and_ground_state": ["The learned potential PET-MAD, first guess at the structure, which DFT may not use (16 atoms): 8 s on 4 vCPUs (Intel Xeon).", "r²SCAN+rVV10 single point, 20 runs (spin-polarised): from 8 s (16 atoms, 50 k-points, light settings) to 2.8 min (32 atoms, 120 k-points) on 16 vCPUs (Intel Xeon), summing to 14 min.", "r²SCAN+rVV10 single point (16 atoms, 50 k-points, light settings): 40 s on 4 vCPUs (Intel Xeon).", "r²SCAN+rVV10 relaxation, 3 runs (spin-polarised): from 55 s (16 atoms, 100 k-points, 7 steps) to 2.8 min (32 atoms, 24 k-points, 6 steps) on 16 vCPUs (Intel Xeon), summing to 5.8 min.", "r²SCAN+rVV10 single point with band energies, 2 runs (16 atoms, 240 k-points, spin-polarised): 66 s (bands at 29 k-points) and 2.2 min (bands at 183 k-points) on 16 vCPUs (Intel Xeon).", "r²SCAN+rVV10 single point with density of states (16 atoms, 50 k-points, 400-point k-mesh for the density of states, spin-polarised): 37 s on 16 vCPUs (Intel Xeon).", "r²SCAN+rVV10+SOC single point with density of states (16 atoms, 50 k-points, 400-point k-mesh for the density of states): 2.5 min on 16 vCPUs (Intel Xeon).", "Together these used 7.1 vCPU-hours."]}}